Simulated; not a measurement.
{"formula": "La4P2Te", "space_group": "R-3m", "property": "magnetic moments under pressure", "method": {"name": "r²SCAN+rVV10, from cells of slightly less and more volume with the shape and atoms relaxed, at 0 K", "program": "dft", "known_error": "In our tests of r²SCAN on three strongly magnetic metals, the net moment's fall with pressure was within 12% of the measured one in two of them, but three times too small in YFe₂, and in 29 crystals whose d ln m/d ln V was 1 or more, another meta-GGA found no magnetic order in half, and typically differed by a factor of two in the rest."}, "notes": ["Its molecules, chains or layers are only weakly bound to one another, so the modulus, and any slope per GPa, is rough.", "The values leave out spin–orbit coupling.", "The remaining notes are on the crystal's structure and ground state.", "r²SCAN+rVV10 can give a metal moments that are too large, or that the real one lacks, and can choose the wrong order."], "caution": "The crystal's structure or ground state is in some doubt; see the notes after the results.", "values": {"log_moment_slope_with_log_volume": 0.29, "hydrostatic_bulk_modulus_GPa": 53.1}, "structure": {"cell": {"a": 4.278, "c": 42.301}, "sites": [["La", "6c", 0, 0, 0.128], ["La", "6c", 0, 0, 0.2828], ["P", "6c", 0, 0, 0.4225], ["Te", "3a", 0, 0, 0]], "relaxed_in": "r²SCAN+rVV10", "starting_structure": "a calculated one from the Alexandria database"}, "ground_state": {"method": "r²SCAN+rVV10", "program": "dft", "energy_above_hull_meV_per_atom": 53, "magnetic_order": "ferromagnetic", "kind_of_order_is_decided_in_this_method": false}, "notes_on_the_results": {"notes": ["With 2% less and more volume (steps of 0.02 in ln V), and the shape and atoms relaxed, in the same magnetic order, the pressure changes by +1.11 and −1.02 GPa, which is a bulk modulus of 53.1 GPa. Each 1% of volume changes a by 0.34% and c by 0.33%.", "The integral of the spin density's size, which is 0.33 μB per atom, changes by −0.60% when squeezed and by +0.54% when stretched, so d ln m/d ln V is 0.29. The net moment changes by −0.015 and +0.015 μB per formula unit.", "The remaining notes are on the crystal's structure and ground state.", "The magnetic order is undecided, since the lowest states are too close to rank with confidence."]}, "run_times": {"this_property": ["r²SCAN+rVV10 relaxation in a fixed cell, 5 runs (7 atoms, 432 k-points, spin-polarised): from 24 s to 37 s (both of those: 4 steps) on 16 vCPUs (Intel Xeon), summing to 2.4 min."]}}